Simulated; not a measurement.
{"formula": "LaRhSn", "space_group": "C2/m", "property": "plasma frequency and Fermi velocity", "method": {"name": "r²SCAN", "program": "The DFT code and BoltzTraP2 26.3.1", "known_error": "In our tests on 28 metals, its plasma frequencies missed the measured ones by 13% in the median and were mostly too high, most of all in the magnets Fe and FeSn, at 1.7 and 2.6 times the measured."}, "notes": ["BoltzTraP2 interpolated the bands from 1148 irreducible k-points. The sums over the Fermi surface are at 300 K, without spin–orbit coupling. The plasma frequency is Drude's, unscreened. All electrons are taken to have one mean free path λ, which isn't calculated. Correlations that make electrons heavier are left out."], "structure": {"cell": {"a": 11.93, "b": 4.749, "c": 5.291, "beta": 101.69}, "sites": [["La", "4i", 0.1288, 0, 0.3211], ["Rh", "4i", 0.1945, 0, 0.8458], ["Sn", "4i", 0.4086, 0, 0.1812]], "relaxed_in": "r²SCAN", "starting_structure": "a calculated one from the Alexandria database"}, "values": {"plasma_frequency_eV": 2.82, "rms_fermi_velocity_1e5_m_per_s": 4.79, "resistivity_times_mean_free_path_1e-16_ohm_m2": 31.8, "lowest_plasma_frequency_eV": 2.32, "highest_plasma_frequency_eV": 3.07, "resistivity_times_mean_free_path_along_best_axis_1e-16_ohm_m2": 28.1, "resistivity_times_mean_free_path_along_worst_axis_1e-16_ohm_m2": 41.6}, "ground_state": {"method": "r²SCAN", "program": "dft", "energy_above_hull_meV_per_atom": 0, "magnetic_order": "none"}, "notes_on_the_results": {"notes": ["The plasma frequency is 3.07 eV at 6° from the normal to the bc plane, 3.01 along b and 2.32 at 6° from c, with a root mean square of 2.82. On their own k-mesh, these sums have 0.32 states per eV and atom at the Fermi level.", "The resistivity times λ is 28.1 × 10⁻¹⁶ Ω m² at 5° from the normal to the bc plane, 28.6 along b and 41.6 at 5° from c, with a harmonic mean of 31.8."]}, "run_times": {"this_property": ["r²SCAN single point with band energies, 5 runs (6 atoms, 360 k-points): from 9 s (bands at 320 k-points) to 12 s (bands at 1,148 k-points) on 16 vCPUs, summing to 53 s.", "BoltzTraP2, band interpolation and Boltzmann transport, 3 runs (6 atoms): from 4 s (3 bands, 152 irreducible k-points) to 7 s (4 bands, 1,148 irreducible k-points) on 4 vCPUs (Intel Xeon), summing to 16 s.", "Together these used 15 vCPU-minutes."]}}